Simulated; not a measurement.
{"film": "Ni2Si", "face": "δ-Ni₂Si(100)", "precursor": "NiCp(NO)", "co_reactants": ["SiHCl3", "H2"], "abbreviations": {"CpH": "cyclopentadiene, C5H6", "Cp": "cyclopentadienyl, C5H5"}, "about": "A calculated cycle of thermal atomic layer deposition (ALD), in growth on one face of the film itself, so it says nothing of nucleation on another material. Its values are calculated, and use a measurement only where they say so. The precursor and the process may never have been tried, and volatility wasn't calculated. * marks an adsorbed species, (g) a gas and (s) a solid. Formulas show which atoms are joined, and no multiple bonds.", "caveat": "In rev-vdW-DF2's tests of this slab with Cl, CO and an adatom, a finer k-mesh than the energies' moved an energy of adsorption by up to 0.007 eV (0.5%), a wider cell (where the site was the same) by 0.009 eV (0.7%), and more held layers by 0.07 eV (5.0%), where the percentages are of those energies' mean size. The film is taken to be this form of the crystal, though it may grow in another, or be amorphous.", "series": ["Thermal ALD on δ-Ni₂Si(100) with SiHCl3 and then H2, in which the metal's precursor changes", "Thermal ALD on δ-Ni₂Si(100) from NiCp(NO), in which the co-reactant changes", "Thermal ALD from NiCp(NO) and SiHCl3 and then H2, in which the film or its face changes"], "conditions": "NiCp(NO) at 10 Pa for 2 s, then SiHCl3 at 100 Pa for 10 s, then H2 at 100 Pa for 10 s, each followed by 5 s in vacuum.", "method": {"slab": "The slab was cut from the crystal at rev-vdW-DF2's lattice (a = 5.016, b = 3.715, c = 7.040 Å), and is 6.9 Å thick, with its lowest 44% of atoms held and Ni outermost. In rev-vdW-DF2 it had the lowest surface energy, by only 1 to 3%, of 57 endings of 9 low-index faces that aren't polar, each in its smallest cell, at chemical potentials midway between those of the film's equilibria with its two neighbouring solids.", "dft": "Plane-wave PAW DFT in our DFT code. Each adsorbed fragment and each step was calculated alone on a slab about 11 to 14 Å wide. Learned potentials proposed poses and paths, and rev-vdW-DF2 gave the structures and the adsorbates' harmonic vibrations. r²SCAN+rVV10, optB88-vdW and RPBE are single points on those. optB88-vdW is close kin to rev-vdW-DF2, so their agreement shows little. RPBE has no dispersion, and can leave a molecule unbound on those structures, which acts as a false barrier to its landing, so its kinetics means little for bulky precursors.", "network": "The steps were listed by rule: the loss of each ligand, the scissions of small fragments, chosen transfers of H and of ligands, and the ways to volatile products. A step outside that list may be faster. A metal complex or silane that any of our cycles doses is taken only in the pose in which it lands, even where a step makes it on the face. Some have a form that is lower by 0.2 to about 2 eV, so such a step can be far too slow. A larger ligand breaks down only by the one or two routes that a rough search with the learned potential PET-MAD found easiest, and takes H in one order. That choice matters: for one Ru precursor, adding other cycles' carbon fragments cut the growth 7 to 600 times, and the precursor's own deposition thousands of times.", "rates": "Harmonic transition-state theory, on the adsorbates' own modes less a saddle's lowest, with those under 50 cm⁻¹ raised to that, and ideal gases with their full entropy. There's no tunnelling, and equivalent paths count once. Diffusion and a molecule's landing in its adsorbed state are assumed to have no barrier. An atom joins or leaves a solid, with no barrier, as a bare adatom. On a flat face a lone one usually lies well above the solid, so the last ligand may leave more easily at a real step or island. A metal atom can also do so with one of the face's O, as at a kink, and in a further run with one halogen. Either can give etching, which may or may not be real. Where DFT's layers of a compound film's own elements, or of Al or Zn, gather into islands, atoms also pass straight between those and the solids, which can speed etching as well as growth, though a step's values are a lone adatom's. Other atoms first have to leave theirs.", "simulation": "Our own mean-field rate equations, with 15 sites a nm² and nothing fitted to measurements, ran from the clean face for up to 100 cycles. Residues can go on building up for thousands, so even a growth that isn't marked as still changing may later fall, or stop. By-products never return, one with a metal, Si or B but no C or H leaves no faster than its vapour pressure in that functional allows (where it isn't also a reactant, and the calculated solids and 100 Pa of O2 can make it up; RPBE's is often many powers of ten above the others', and can give false etching), and the face keeps its structure. In a cycle, residues stay on top and block the face, and a solid that their chemical potentials favour is only noted. The precursor was also run by itself, on the steps that all its cycles on this face share, and once more with its metal's carbides, nitrides, oxides and phosphides free to grow and one atomic layer of the film within reach. Any carbon of its own can also become graphite, with no barrier, in a third such run, and in no other. In those three its own O, and its N except on a nitride, are crowded as its other fragments are. No other solid has a surface of its own, so the model can miss the growth of an oxide that ends a real window. The cycles ended sooner only where they repeated exactly, or were very slow to integrate. Any others are marked as still changing if their deposit varied by over 5% plus 0.005 atoms a nm² in the last 30, unless they swing. A swing's mean can depend on the time steps. The metal and each calculated compound of the film's two elements can grow, with no barrier to nucleation or to mixing, though a bare metal atom reaches a compound only through its pure solid, and one atomic layer of the earlier film can react in each cycle, or in the whole of a reactant's run by itself. Many windows rest on that depth. Si or B that nothing takes up stays adsorbed, so its dose limits itself by assumption. Bare foreign adatoms that are under 1e-20 a site name no solid, unless the face also holds islands of them, or bare carbon chains.", "crowding": "A fragment's binding weakens as in DFT's layers of it, or of one with the same two or more atoms other than H, and steeply beyond the densest, which a small cell can make too sharp for a large ligand. Any other, and NH3, is raised by the layer's spreading pressure times its van der Waals footprint, and if it's volatile by at most its binding. Any attraction in DFT's layers is left out, unless single atoms gather into islands. A gas with a calculated vapour pressure counts as volatile above 1e-4 Pa, a sharp switch that can itself start or stop the growth. Only this cycle's own layers lend their curves, so another cycle on this face may crowd the same fragment differently. A molecule that may lie on top of the layer takes almost no room, so one that evaporates slowly can pile up past a layer. A metal complex's saddle is raised as its reactants are, and any other by the mean of its two sides. There are no hydrogen bonds between unlike species, so NH3 and H2O are hindered too much. In 5678 of our rev-vdW-DF2 calculations of a fragment or a saddle in a layer of another, made after this rule was chosen, the mean rise was 0.52 eV, and 0.80 eV by this rule, whose mean error was 0.50 eV (77% of the rises' mean size). 40% of those layers were of O, CO, Cl or F, and 75% on pure metals. A full layer can jam, since a step's products need their whole size in it, which can give a false lack of growth. Growth can be very sensitive to those sizes: making one residue 7% smaller cut one cycle's a hundredfold, and giving fragments that differ only in H their own sizes, in place of one, moved some onsets by over 200 K, in several functionals alike. The model also assumes that H crowds only H, that bare metal atoms crowd only each other, that a co-reactant's own O, N, halogen, Si, B, Al or Zn species crowd only each other (but for O beside a halide or oxide precursor), and that all the rest crowd each other. In DFT's layers those groups do crowd each other. The assumption stands in for a real layer's defects and for reactions on top of it, so the groups' amounts can add up to more than a real face holds. One further run has a single group. Where a layer was calculated in two cells, and its lone fragment binds more strongly in the wider one than in the narrower, that gain counts as part of the crowding here, also for the fragments that take its curve, and so isn't in the printed steps."}, "checks_against_measurements": ["This model missed our pass mark against published processes (70% of each outcome right, and temperatures within 50 K, better than guessing their median and 75% in order). So did an earlier version, whose cases guided its changes. It ran at its own doses, on flat faces, and is fitted to no case, but wasn't built blind to any. Growth counted, self-limited or not, at any temperature that the paper tried, unless one foreign solid stayed favoured. The figures are rev-vdW-DF2's. Its new cases are too few for a pass. Of 6 processes that grew the metal, it grew it in 3, but all of those are just old cases with one more dose. In 6 that grew an oxide or a nitride, it grew no metal, but nothing else either. For 7 precursors, its temperatures of decomposition were a mean 219 K from the published ones (42% of the absolute temperature; +162 K with its sign), or 120 K (23%; +40 K) if their carbon can become graphite, against 85 K for guessing their median. Many of the published ones are only upper bounds, and one is disputed. On the old cases, which are no test of the changes, it grew the metal in 19 of the 24 that did (RPBE in 4, and rev-vdW-DF2 in 2 if every adsorbate crowds every other), and wrongly in 3 of the 11 that didn't. It was off by 78 K (16%; +58 K) in 18 lowest reported temperatures of growth, against 47 K for guessing, and by 267 K (50%; +255 K) in 8 of decomposition, or 126 K (24%; +37 K) with graphite, against 86 K. Temperatures outside 50 to 650 °C count as those ends, and without graphite 9 of the 15 precursors didn't decompose below 650 °C. Most of the processes that grew the metal burn the ligands of Ru, Rh or Ir, and none confirms the model's growth from a chloride, or of a silicide or an aluminide.", "Against the tabulated enthalpies of 26 whole reactions of 12 precursors (halides, carbonyls and RuO₄), for each molecule of precursor, the mean absolute error was 1.57 eV (47% of the mean size) in rev-vdW-DF2, 1.59 (47%) in r²SCAN+rVV10, 1.94 (57%) in optB88-vdW and 1.76 (52%) in RPBE. Every one was too far uphill in every method, so the methods' spread doesn't show this error. VASP repeated three of them in all but RPBE, and was a further 0.05 to 0.36 eV uphill (2% to 13% of the error). In rev-vdW-DF2, 93 differences between them of over 0.3 eV (5.1 on average) were 15% off, and 95% had the right sign. So rev-vdW-DF2 missed our pass mark (0.5 eV and 15%). For 3 that burn two precursors' ligands, the mean absolute error was 5.53 eV (8.9% of the mean size) in rev-vdW-DF2, 4.46 (7.1%) in r²SCAN+rVV10, 5.67 (9.1%) in optB88-vdW and 4.88 (7.8%) in RPBE. So rev-vdW-DF2 missed our pass mark (the same).", "Against 15 barriers of small molecules on Ru, Rh, Ir and NiAl, derived from measurements (three are those of functionals that match molecular beams, one of them RPBE), the mean absolute error was 0.41 eV (46% of the mean size) in rev-vdW-DF2, 0.50 (55%) in r²SCAN+rVV10, 0.35 (39%) in optB88-vdW and 0.16 (18%) in RPBE. On average rev-vdW-DF2 put the 7 from the gas 0.56 eV (77%) too low, the 5 splittings on the surface 0.29 eV (31%) too low and the 3 recombinations 0.28 eV (22%) too high. In rev-vdW-DF2, 29 differences between them of over 0.2 eV (0.87 on average) were 58% off, and 86% had the right sign. So rev-vdW-DF2 missed our pass mark (0.2 eV and 25%, with differences under 50% off and 85% right in sign). RPBE met it. Trends between faces are barely tested. No measured case had a halogen, a precursor or a large ligand, or was on Mo or a silicide.", "Against 9 binding energies of H, O and small molecules on Ru, Rh and Ir, derived from measurements, the mean absolute error was 0.33 eV (29% of the mean size) in rev-vdW-DF2, 0.49 (43%) in r²SCAN+rVV10, 0.33 (29%) in optB88-vdW and 0.29 (25%) in RPBE. In rev-vdW-DF2, all of them were too strong. RPBE's error is mostly that of NH₃ and two alkanes, which it binds too weakly or not at all. In rev-vdW-DF2, 7 differences between them of over 0.2 eV (0.61 on average) were 25% off, and 100% had the right sign. So rev-vdW-DF2 missed our pass mark (0.2 eV and 25%, with differences under 50% off and 85% right in sign). Trends between faces are barely tested. No measured case had a halogen, a precursor or a large ligand, or was on Mo or a compound."], "this_network": {"fragments": 95, "steps": {"with a saddle": 135, "with no saddle on their lowest proposed path": 2, "dropped, since a fragment of theirs falls apart by itself": 1}, "layers": 24}, "how_steps_are_given": "Each functional's list is the reaction energy and the barrier (electronic, in eV), and log10 of the rate constant per second at 200, 300 and 400 °C. All are for the bare face, and count from reactants that lie apart, so crowding changes them. A rate is the constant times each reactant's coverage, and a landing's is for one site at its dose's pressure. The bonds and the prefactor are rev-vdW-DF2's, and the prefactor goes with the electronic barrier at 300 °C. The lists of fastest steps rank only scissions, chosen transfers and desorption, and not additions or most other reverse steps, which may be faster.", "cycle": {"simulation": "rev-vdW-DF2's at 275 °C", "outcome": "self-limited growth; a dose converts or removes nearly all of the main solid within reach, so the amounts may depend on that assumed depth", "its last cycle's balance for each Ni atom, to two figures, without traces but with side reactions, which an endless supply of gas can make huge": "NiCp(NO)(g) + 27 SiHCl3(g) → 0.49 Ni2Si(s) + 13 SiCl4(g) + 0.98 CpH(g) + 14 SiCl2(g) + 12 H2(g) + NO(g) + 1.9 HCl(g)", "route": "One closed route along that cycle's net flows, for one unit of Ni2Si. Others run beside it, so its net reaction needn't be the balance.", "net": {"reaction": "2 NiCp(NO)(g) + 2 SiHCl3(g) + H2(g) → Ni2Si(s) + SiCl4(g) + 2 CpH(g) + 2 NO(g) + 2 HCl(g)", "electronic energy, and free energy at 200, 300 and 400 °C with each gas at 1 bar, in eV": {"rev-vdW-DF2": [1.91, 0.46, 0.16, -0.13], "r²SCAN+rVV10": [1.62, 0.18, -0.12, -0.42], "optB88-vdW": [2.04, 0.59, 0.29, 0.0], "RPBE": [1.98, 0.53, 0.23, -0.06]}, "agreement": "The functionals disagree on the sign at 300 °C, where they differ by up to 0.41 eV, or 205% of its mean size.", "by_other_methods": {"about": "Enthalpy at 298 K, partly from measurement. The gases and the solid's free atoms are in each method, in Gaussians, with rev-vdW-DF2's vibrations. The atoms condense by their elements' measured enthalpies of sublimation (CRC Handbook, 2000), and a compound forms from its elements in rev-vdW-DF2. It has no spin–orbit coupling, whose lowering of a heavy atom would put deposition further downhill. No rate or simulation uses it. Against the tabulated enthalpies of 12 reductions of gaseous halides and oxides by H₂, the mean absolute error was 0.46 eV (20% of the mean size) in ωB97M-V, 0.55 (23%) in ωB97M(2) and 0.35 (15%) in CCSD(T). So ωB97M-V missed our pass mark (0.5 eV and 15%). On the 26 reactions by which the slabs' methods were checked, the mean absolute error was 0.72 eV (21% of the mean size) in ωB97M-V, 0.85 (25%) in ωB97M(2) and 0.32 (9.4%) in CCSD(T). On the 3 that burn ligands, the mean absolute error was 1.68 eV (2.7% of the mean size) in ωB97M-V, 1.68 (2.7%) in ωB97M(2) and 0.32 (2.1%) in CCSD(T) (on the 1 that gave a value). No scored case had Rh or Ir. The double hybrid ωB97M(2) can break down on Ni and Co complexes: it gives 4.0 eV for Ni(CO)4 → Ni + 4 CO, over twice CCSD(T)'s 1.9. No scored case had Co.", "enthalpy_at_25_°C_eV": {"CCSD(T)": 1.39, "ωB97M-V": -1.25, "ωB97M(2)": 2.36}}}, "doses": [{"dose": "NiCp(NO)", "sum": "2 NiCp(NO)(g) → 2 Ni* + 4/3 CpH(g) + 2/3 cyclo[CCCHCHCH]* + 2 NO(g)", "steps": [{"step": "NiCp(NO)(g) → NiCp(NO)*", "times": "2", "rev-vdW-DF2": [-2.93, 0.0, 3.8, 3.8, 3.7], "r²SCAN+rVV10": [-3.27, 0.0, 3.8, 3.8, 3.7], "optB88-vdW": [-2.87, 0.0, 3.8, 3.8, 3.7], "RPBE": [-1.34, 0.0, 3.8, 3.8, 3.7]}, {"step": "NiCp(NO)* → Ni(cyclo[CCHCHCHCH])(NO)* + H*", "times": "2/3", "rev-vdW-DF2": [0.84, 1.07, 4.0, 5.7, 6.9], "r²SCAN+rVV10": [0.9, 1.05, 4.2, 5.9, 7.1], "optB88-vdW": [0.91, 1.21, 2.6, 4.5, 5.9], "RPBE": [0.86, 1.22, 2.5, 4.4, 5.8], "bonds_at_the_saddle": "C–H 1.90 Å", "log10_prefactor": 15.1}, {"step": "Ni(cyclo[CCHCHCHCH])(NO)* → Ni(NO)* + cyclo[CCHCHCHCH]*", "times": "2/3", "rev-vdW-DF2": [0.06, 0.6, 6.7, 7.8, 8.6], "r²SCAN+rVV10": [-0.05, 0.57, 7.1, 8.1, 8.8], "optB88-vdW": [0.09, 0.65, 6.2, 7.4, 8.2], "RPBE": [-0.16, 0.57, 7.0, 8.0, 8.8], "bonds_at_the_saddle": "Ni–C 2.66 Å", "log10_prefactor": 13.1}, {"step": "cyclo[CCHCHCHCH]* → cyclo[CCCHCHCH]* + H*", "times": "2/3", "rev-vdW-DF2": [0.2, 0.76, 6.9, 8.1, 8.9], "r²SCAN+rVV10": [0.19, 0.83, 6.1, 7.4, 8.3], "optB88-vdW": [0.21, 0.79, 6.6, 7.8, 8.7], "RPBE": [0.29, 0.81, 6.4, 7.7, 8.5], "bonds_at_the_saddle": "C–H 1.85 Å", "log10_prefactor": 14.8}, {"step": "NiCp(NO)* + H* → Ni(NO)* + CpH*", "times": "4/3", "note": "Its top is the highest of several saddles.", "rev-vdW-DF2": [-0.12, 0.57, 6.6, 7.6, 8.4], "r²SCAN+rVV10": [-0.08, 0.57, 6.6, 7.6, 8.4], "optB88-vdW": [-0.18, 0.62, 6.1, 7.3, 8.1], "RPBE": [-0.39, 0.61, 6.2, 7.4, 8.1], "bonds_at_the_saddle": "Ni–C 2.02 Å, C–H 1.46 Å", "log10_prefactor": 12.7}, {"step": "CpH* → CpH(g)", "times": "4/3", "rev-vdW-DF2": [2.15, 2.15, -4.3, -0.4, 2.2], "r²SCAN+rVV10": [2.41, 2.41, -7.1, -2.7, 0.3], "optB88-vdW": [2.06, 2.06, -3.3, 0.3, 2.9], "RPBE": [0.99, 0.99, 8.1, 9.8, 10.9], "log10_prefactor": 18.5}, {"step": "Ni(NO)* → Ni* + NO*", "times": "2", "rev-vdW-DF2": [0.09, 0.39, 7.7, 8.4, 8.9], "r²SCAN+rVV10": [0.12, 0.4, 7.7, 8.4, 8.9], "optB88-vdW": [0.09, 0.37, 8.0, 8.7, 9.1], "RPBE": [0.08, 0.5, 6.5, 7.4, 8.1], "bonds_at_the_saddle": "Ni–O 2.51 Å", "log10_prefactor": 11.9}, {"step": "NO* → NO(g)", "times": "2", "rev-vdW-DF2": [2.17, 2.17, -6.6, -2.7, 0.0], "r²SCAN+rVV10": [2.19, 2.19, -6.8, -2.9, -0.2], "optB88-vdW": [2.08, 2.08, -5.6, -1.9, 0.7], "RPBE": [1.77, 1.77, -2.3, 0.8, 3.0], "log10_prefactor": 16.4}]}, {"dose": "SiHCl3", "sum": "2 Ni* + 2 SiHCl3(g) → Ni2Si(s) + SiCl4(g) + 2 HCl(g)", "steps": [{"step": "SiHCl3(g) → SiHCl3*", "times": "2", "rev-vdW-DF2": [-1.57, 0.0, 4.8, 4.8, 4.8], "r²SCAN+rVV10": [-1.81, 0.0, 4.8, 4.8, 4.8], "optB88-vdW": [-1.52, 0.0, 4.8, 4.8, 4.8], "RPBE": [-0.62, 0.0, 4.8, 4.8, 4.8]}, {"step": "SiHCl3* → SiCl3* + H*, with no saddle by assumption", "times": "2", "note": "Many starts of SiHCl3* fell apart as they relaxed on the learned potential PET-MAD, so the simulation lets it split and rejoin with no saddle, beside any path that has one. DFT didn't test that.", "reaction_energy_eV": {"rev-vdW-DF2": -0.25, "r²SCAN+rVV10": -0.22, "optB88-vdW": -0.24, "RPBE": -0.23}}, {"step": "SiCl3* → SiCl2* + Cl*", "rev-vdW-DF2": [-0.22, 0.22, 10.3, 10.7, 10.9], "r²SCAN+rVV10": [-0.31, 0.11, 11.4, 11.6, 11.7], "optB88-vdW": [-0.08, 0.37, 8.7, 9.3, 9.8], "RPBE": [-0.03, 0.39, 8.4, 9.1, 9.6], "bonds_at_the_saddle": "Si–Cl 2.92 Å", "log10_prefactor": 12.6}, {"step": "SiCl2* → SiCl* + Cl*", "rev-vdW-DF2": [-0.13, 0.1, 11.6, 11.8, 11.9], "r²SCAN+rVV10": [-0.01, 0.17, 10.9, 11.2, 11.4], "optB88-vdW": [-0.16, 0.09, 11.8, 11.9, 12.0], "RPBE": [-0.35, 0.09, 11.7, 11.9, 12.0], "bonds_at_the_saddle": "Si–Cl 2.75 Å", "log10_prefactor": 12.7}, {"step": "SiCl* → Cl* + Si*", "rev-vdW-DF2": [-0.21, 0.32, 8.9, 9.5, 9.9], "r²SCAN+rVV10": [-0.26, 0.32, 9.0, 9.6, 10.0], "optB88-vdW": [-0.17, 0.35, 8.6, 9.2, 9.7], "RPBE": [0.03, 0.52, 6.8, 7.8, 8.4], "bonds_at_the_saddle": "Si–Cl 2.28 Å", "log10_prefactor": 12.3}, {"step": "SiCl3* + Cl* → SiCl4*", "rev-vdW-DF2": [1.15, 1.55, -4.1, -1.2, 0.8], "r²SCAN+rVV10": [1.18, 1.62, -4.9, -1.9, 0.2], "optB88-vdW": [1.1, 1.54, -4.0, -1.1, 0.9], "RPBE": [1.02, 1.52, -3.9, -1.0, 1.0], "bonds_at_the_saddle": "Si–Cl 2.08 Å", "log10_prefactor": 12.4}, {"step": "SiCl4* → SiCl4(g)", "rev-vdW-DF2": [0.95, 0.95, 6.8, 8.4, 9.4], "r²SCAN+rVV10": [1.14, 1.14, 4.7, 6.6, 8.0], "optB88-vdW": [0.99, 0.99, 6.4, 8.0, 9.1], "RPBE": [-0.09, 0.0, 13.0, 13.1, 13.1], "log10_prefactor": 16.7}, {"step": "Cl* + H* → HCl*", "times": "2", "rev-vdW-DF2": [1.07, 1.12, 2.1, 4.2, 5.7], "r²SCAN+rVV10": [1.16, 1.21, 1.1, 3.4, 5.0], "optB88-vdW": [1.04, 1.11, 2.3, 4.4, 5.9], "RPBE": [0.94, 1.0, 3.4, 5.3, 6.7], "bonds_at_the_saddle": "Cl–H 1.34 Å", "log10_prefactor": 14.1}, {"step": "HCl* → HCl(g)", "times": "2", "rev-vdW-DF2": [0.49, 0.49, 9.5, 10.2, 10.7], "r²SCAN+rVV10": [0.6, 0.6, 8.3, 9.2, 9.9], "optB88-vdW": [0.49, 0.49, 9.5, 10.2, 10.7], "RPBE": [0.12, 0.12, 13.0, 13.1, 13.1], "log10_prefactor": 14.5}, {"step": "Ni* → Ni(s)", "times": "2", "reaction_energy_eV": {"rev-vdW-DF2": -0.06, "r²SCAN+rVV10": -0.2, "optB88-vdW": -0.02, "RPBE": 0.08}}, {"step": "1/2 Ni(s) + Si* → 1/2 NiSi2(s)", "times": "4", "reaction_energy_eV": {"rev-vdW-DF2": -0.05, "r²SCAN+rVV10": -0.16, "optB88-vdW": -0.03, "RPBE": 0.04}}, {"step": "2/3 NiSi2(s) → 1/3 Ni2Si(s) + Si*", "times": "3", "reaction_energy_eV": {"rev-vdW-DF2": -0.32, "r²SCAN+rVV10": -0.2, "optB88-vdW": -0.32, "RPBE": -0.39}}]}, {"dose": "H2", "sum": "2/3 cyclo[CCCHCHCH]* + H2(g) → 2/3 CpH(g)", "steps": [{"step": "H2(g) → H2*", "rev-vdW-DF2": [-0.58, 0.0, 5.8, 5.7, 5.7], "r²SCAN+rVV10": [-0.73, 0.0, 5.8, 5.7, 5.7], "optB88-vdW": [-0.52, 0.0, 5.8, 5.7, 5.7], "RPBE": [-0.37, 0.0, 5.8, 5.7, 5.7]}, {"step": "H2* → 2 H*", "rev-vdW-DF2": [0.04, 0.44, 9.3, 10.0, 10.5], "r²SCAN+rVV10": [0.05, 0.41, 9.6, 10.2, 10.7], "optB88-vdW": [0.09, 0.48, 8.9, 9.6, 10.2], "RPBE": [0.01, 0.48, 8.9, 9.7, 10.2], "bonds_at_the_saddle": "H–H 1.59 Å", "log10_prefactor": 13.9}, {"step": "cyclo[CCCHCHCH]* + H* → cyclo[CCHCHCHCH]*", "times": "2/3", "rev-vdW-DF2": [-0.2, 0.56, 7.6, 8.6, 9.4], "r²SCAN+rVV10": [-0.19, 0.64, 6.7, 7.9, 8.8], "optB88-vdW": [-0.21, 0.58, 7.4, 8.4, 9.2], "RPBE": [-0.29, 0.52, 8.0, 9.0, 9.7], "bonds_at_the_saddle": "C–H 1.85 Å", "log10_prefactor": 13.6}, {"step": "cyclo[CCHCHCHCH]* + H* → (Cp)*", "times": "2/3", "rev-vdW-DF2": [-0.65, 0.37, 9.1, 9.8, 10.3], "r²SCAN+rVV10": [-0.5, 0.36, 9.2, 9.9, 10.4], "optB88-vdW": [-0.74, 0.37, 9.2, 9.9, 10.4], "RPBE": [-0.62, 0.44, 8.4, 9.2, 9.8], "bonds_at_the_saddle": "C–H 1.82 Å", "log10_prefactor": 13.1}, {"step": "(Cp)* + H* → CpH*", "times": "2/3", "rev-vdW-DF2": [-0.37, 0.68, 5.1, 6.4, 7.3], "r²SCAN+rVV10": [-0.43, 0.64, 5.4, 6.7, 7.5], "optB88-vdW": [-0.43, 0.73, 4.6, 5.9, 6.9], "RPBE": [-0.46, 0.71, 4.7, 6.1, 7.0], "bonds_at_the_saddle": "C–H 1.59 Å", "log10_prefactor": 12.3}, {"step": "CpH* → CpH(g)", "times": "2/3", "values": "as above"}]}]}, "competing_reactions": {"fastest_steps_of_each_reactant_and_ligand": {"NiCp(NO)*": [{"step": "NiCp(NO)* → Ni(Cp)* + NO*", "rev-vdW-DF2": [0.0, 0.61, 7.7, 8.8, 9.5], "r²SCAN+rVV10": [-0.01, 0.67, 7.0, 8.2, 9.1], "optB88-vdW": [0.02, 0.6, 7.7, 8.8, 9.6], "RPBE": [-0.16, 0.44, 9.4, 10.2, 10.8], "bonds_at_the_saddle": "Ni–N 3.31 Å", "log10_prefactor": 14.1}, {"step": "NiCp(NO)* + H* → Ni(NO)* + CpH*", "values": "as above"}, {"step": "NiCp(NO)* → Ni(cyclo[CCHCHCHCH])(NO)* + H*", "values": "as above"}, {"step": "NiCp(NO)* → NiCp(NO)(g)", "rev-vdW-DF2": [2.93, 2.93, -13.4, -8.0, -4.2], "r²SCAN+rVV10": [3.27, 3.27, -16.9, -10.9, -6.7], "optB88-vdW": [2.87, 2.87, -12.7, -7.4, -3.8], "RPBE": [1.34, 1.34, 3.6, 6.1, 7.7], "log10_prefactor": 17.8}], "SiHCl3*": [{"step": "SiHCl3* → SiCl3* + H*", "rev-vdW-DF2": [-0.25, 0.04, 12.9, 13.0, 13.0], "r²SCAN+rVV10": [-0.22, 0.06, 12.7, 12.8, 12.9], "optB88-vdW": [-0.24, 0.03, 13.0, 13.0, 13.0], "RPBE": [-0.23, 0.06, 12.6, 12.7, 12.8], "bonds_at_the_saddle": "Si–H 2.23 Å", "log10_prefactor": 13.3}, {"step": "SiHCl3* → SiHCl2* + Cl*", "rev-vdW-DF2": [-0.68, 0.26, 9.6, 10.1, 10.4], "r²SCAN+rVV10": [-0.83, 0.28, 9.4, 9.9, 10.3], "optB88-vdW": [-0.53, 0.28, 9.4, 9.9, 10.3], "RPBE": [-0.44, 0.3, 9.2, 9.7, 10.1], "bonds_at_the_saddle": "Si–Cl 2.37 Å", "log10_prefactor": 12.4}, {"step": "SiHCl3* → SiHCl3(g)", "rev-vdW-DF2": [1.57, 1.57, 0.3, 3.1, 5.0], "r²SCAN+rVV10": [1.81, 1.81, -2.3, 1.0, 3.2], "optB88-vdW": [1.52, 1.52, 0.9, 3.6, 5.4], "RPBE": [0.62, 0.62, 10.4, 11.4, 12.1], "log10_prefactor": 16.9}], "H2*": [{"step": "H2* → 2 H*", "values": "as above"}, {"step": "H2* → H2(g)", "rev-vdW-DF2": [0.58, 0.58, 9.0, 9.9, 10.6], "r²SCAN+rVV10": [0.73, 0.73, 7.4, 8.6, 9.5], "optB88-vdW": [0.52, 0.52, 9.7, 10.5, 11.1], "RPBE": [0.37, 0.37, 11.2, 11.7, 12.1], "log10_prefactor": 15.0}], "(Cp)*": [{"step": "(Cp)* → cyclo[CCHCHCHCH]* + H*", "rev-vdW-DF2": [0.65, 1.02, 2.5, 4.3, 5.6], "r²SCAN+rVV10": [0.5, 0.87, 4.2, 5.7, 6.7], "optB88-vdW": [0.74, 1.11, 1.6, 3.5, 4.9], "RPBE": [0.62, 1.07, 2.0, 3.9, 5.2], "bonds_at_the_saddle": "C–H 1.82 Å", "log10_prefactor": 13.3}, {"step": "(Cp)* → CHCHCHCHCH*", "rev-vdW-DF2": [0.86, 1.07, 1.0, 2.9, 4.3], "r²SCAN+rVV10": [0.86, 1.11, 0.6, 2.6, 4.0], "optB88-vdW": [0.87, 1.1, 0.7, 2.7, 4.1], "RPBE": [0.92, 1.13, 0.4, 2.4, 3.9], "bonds_at_the_saddle": "C–C 2.09 Å", "log10_prefactor": 12.4}], "NO*": [{"step": "NO* → N* + O*", "rev-vdW-DF2": [-1.4, 1.03, 1.5, 3.3, 4.6], "r²SCAN+rVV10": [-1.7, 0.96, 2.2, 3.9, 5.1], "optB88-vdW": [-1.48, 1.02, 1.5, 3.3, 4.6], "RPBE": [-0.91, 1.37, -2.2, 0.3, 2.0], "bonds_at_the_saddle": "N–O 1.53 Å", "log10_prefactor": 12.3}, {"step": "NO* → NO(g)", "values": "as above"}]}, "the_precursor_alone": {"about": "One dose and purge of the precursor on the clean face at 400 °C, in rev-vdW-DF2's simulation.", "gases_given_off_less_taken_up_per_nm2": {"NiCp(NO)(g)": -6.5, "NO(g)": 6.3, "H2(g)": 2.7, "CpH(g)": 2.2, "N2(g)": 0.1, "C2H2(g)": 0.0059}, "left_on_each_nm2": {"cyclo[CCCHCHCH]*": 3.5, "Ni*": 3.3, "cyclo[CH(Si)CHCHCHCH]*": 0.51, "CHCHC*": 0.23, "C2*": 0.22, "O*": 0.2}, "one_of_its_routes": "NiCp(NO)(g) → Ni* + 2/3 CpH(g) + 1/3 cyclo[CCCHCHCH]* + NO(g)", "steps": [{"step": "NiCp(NO)(g) → NiCp(NO)*", "values": "as above"}, {"step": "NiCp(NO)* → Ni(Cp)* + NO*", "times": "1/3", "values": "as above"}, {"step": "Ni(Cp)* → Ni(cyclo[CCHCHCHCH])* + H*", "times": "1/3", "rev-vdW-DF2": [0.58, 0.79, 6.1, 7.2, 8.1], "r²SCAN+rVV10": [0.54, 0.74, 6.5, 7.6, 8.4], "optB88-vdW": [0.72, 0.96, 4.2, 5.8, 6.8], "RPBE": [0.68, 0.96, 4.2, 5.7, 6.8], "bonds_at_the_saddle": "C–H 1.91 Å", "log10_prefactor": 14.2}, {"step": "Ni(cyclo[CCHCHCHCH])* → Ni* + cyclo[CCHCHCHCH]*", "times": "1/3", "rev-vdW-DF2": [0.41, 0.71, 4.7, 6.1, 7.0], "r²SCAN+rVV10": [0.43, 0.78, 4.0, 5.4, 6.5], "optB88-vdW": [0.34, 0.64, 5.4, 6.7, 7.5], "RPBE": [0.25, 0.64, 5.5, 6.7, 7.6], "bonds_at_the_saddle": "Ni–C 3.31 Å", "log10_prefactor": 12.3}, {"step": "cyclo[CCHCHCHCH]* → cyclo[CCCHCHCH]* + H*", "times": "1/3", "values": "as above"}, {"step": "NiCp(NO)* + H* → Ni(NO)* + CpH*", "times": "2/3", "values": "as above"}, {"step": "CpH* → CpH(g)", "times": "2/3", "values": "as above"}, {"step": "Ni(NO)* → Ni* + NO*", "times": "2/3", "values": "as above"}, {"step": "NO* → NO(g)", "values": "as above"}]}, "by_thermodynamics": {"about": "Each reactant's most favourable overall reaction by itself or with the film, whatever its rate, among the calculated solids and this network's gases, by rev-vdW-DF2's free energy at 300 °C.", "NiCp(NO)": {"reaction": "29/4 Ni2Si(s) + NiCp(NO)(g) → 1/2 Ni31Si12(s) + 1/4 Si3N4(s) + 1/2 SiO2(s) + 15/4 C(s) + 5/4 CH4(g)", "electronic energy, and free energy at 200, 300 and 400 °C with each gas at 1 bar, in eV": {"rev-vdW-DF2": [-7.29, -7.07, -7.02, -6.96], "r²SCAN+rVV10": [-7.96, -7.74, -7.69, -7.63], "optB88-vdW": [-7.83, -7.61, -7.56, -7.5], "RPBE": [-5.77, -5.54, -5.49, -5.44]}, "agreement": "The functionals agree on the sign at 300 °C, where they differ by up to 2.20 eV, or 32% of its mean size."}, "SiHCl3": {"reaction": "1/4 Ni2Si(s) + SiHCl3(g) → 1/2 NiSi(s) + 3/4 SiCl4(g) + 1/2 H2(g)", "electronic energy, and free energy at 200, 300 and 400 °C with each gas at 1 bar, in eV": {"rev-vdW-DF2": [-0.1, -0.16, -0.17, -0.18], "r²SCAN+rVV10": [-0.08, -0.15, -0.16, -0.17], "optB88-vdW": [-0.07, -0.13, -0.14, -0.15], "RPBE": [0.0, -0.07, -0.07, -0.08]}, "agreement": "The functionals agree on the sign at 300 °C, where they differ by up to 0.10 eV, or 74% of its mean size."}, "H2": "none"}, "decomposition_in_the_gas": {"method": "Single points in Gaussian bases in our DFT code, on PBE0-D3(BJ) structures, for the single steps that a search with the learned potential OrbMol-v2 found likeliest. Saddles have transition-state theory's rates, and bonds that break without one a ceiling, from rejoining at every collision. The rates are for 10 Pa of the vapour in 100 Pa of N2, and are forward ones alone, so less is lost where the products rejoin. Surfaces, chains and routes of several steps aren't counted, and can be far faster. Against 5 measured rates of silanes' and aluminium alkyls' eliminations at high pressure, the rates were off by a mean factor of 18.1 in ωB97M-V, 19.8 in PBE0-D3(BJ) and 86.0 in r²SCAN-D4. As free-energy barriers, in ωB97M-V, 8 differences between them of over 0.2 eV (0.68 on average) were 29% off, and 100% had the right sign. So ωB97M-V missed our pass mark (tenfold, with differences under 50% off and 85% right in sign). No transition metal's rate was checked, nor the slowing at low pressure. These rates aren't in the simulation.", "NiCp(NO)": {"fastest_at_400_°C": "NiCp(NO) → NiCp + NO", "doubts": ["Some of these results are doubtful; see the notes after them."], "log10 of a ceiling on the calculated channels' forward rate per second at 200, 300 and 400 °C": {"ωB97M-V": [-5.5, -1.3, 1.3], "PBE0-D3(BJ)": [-10.2, -5.0, -1.4], "r²SCAN-D4": [-22.2, -14.8, -9.7], "ωB97M(2)": [-17.9, -11.3, -6.7], "CCSD(T)": [-17.3, -10.8, -6.3]}, "notes_on_the_results": {"doubts": ["ωB97M-V's energy of NiCp(NO) → NiCp + NO is 108 kJ/mol below CCSD(T)'s 351 (both electronic), so the main value is unsure."]}}, "SiHCl3": {"fastest_at_400_°C": "SiHCl3 → SiCl2 + HCl", "log10 of the calculated channels' forward rate per second at 200, 300 and 400 °C": {"ωB97M-V": [-18.0, -12.5, -8.6], "PBE0-D3(BJ)": [-16.2, -11.0, -7.4], "r²SCAN-D4": [-15.6, -10.5, -7.0], "ωB97M(2)": [-18.8, -13.1, -9.2], "CCSD(T)": [-18.4, -12.8, -8.9]}}, "H2": {"fastest_at_400_°C": "H2 → 2 H", "log10 of a ceiling on the calculated channels' forward rate per second at 200, 300 and 400 °C": {"ωB97M-V": [-39.8, -31.6, -25.8], "PBE0-D3(BJ)": [-38.0, -30.1, -24.5], "r²SCAN-D4": [-39.4, -31.3, -25.6], "ωB97M(2)": [-39.8, -31.6, -25.8], "CCSD(T)": [-40.2, -31.9, -26.1]}}}}, "simulated_growth": {"about": "Simulated every 25 °C. Growth is the metal's atoms a nm² in the last cycle, and counts from 0.15. It's unlimited, as in chemical vapour deposition, if it's over 30 or if a dose of the precursor by itself still deposits over a quarter as much after 200 to 1,900 s of it, on the shared steps, which lack any traps or routes that this cycle's add. That deposit may then still be changing, by tenfold or more. What one reactant deposits otherwise is named at about that share, and etching is a net loss of the metal. Such rates assume an endless supply of gas. Self-limited growth needn't be saturated, since the cycle may clear the residues that stop a reactant by itself. A window is where growth is self-limited, the metal's share of the deposit is within 9 at.% of the film's, the precursor doesn't go on depositing with its residues, and no foreign solid is named. One is named only if it's favoured at the end of every dose (in unlimited growth, of the precursor's), among the elements and the incomplete set of compounds, nearly all binary, that were calculated. The face also has to hold over one atom a nm² of each of its foreign elements, even if only in whole ligands, so a solid may be favoured within a window too. Of several, the one that gains most for each of its atoms is named, though another may be more stable. Where the cycles swing, and no solid passes that test in all of them, one that passes it in over half of them is named. Wherever growth passed those tests as self-limited, up to five cycles were also run with the precursor's dose 100 times as long, and likewise with that of any co-reactant with Al or Zn. The precursor's part of a deposit is its metal, and that co-reactant's is all the rest. Unless that part was then under 4.5 atoms a nm², or under 7.5 times the usual growth, whole runs followed with the dose 10 and 100 times as long, and one that swings gives its mean. A rise from one length to the next is steep if each usual dose's length adds over 0.15 atoms a nm², and over a quarter of the usual growth. Growth doesn't count as self-limited where that part passes 45 atoms a nm² (80 for the precursor on a metal, with a co-reactant of Si or B, or with one of Al or Zn where the precursor alone deposits under 0.15) with or after a steep rise, even if it then levels off. Where the hundredfold dose gave under 45, but over 13.5 and over 22.5 times the usual growth, a dose 1,000 times as long was run too, which counts only if its own rise is steep. All those runs start from the clean face, which a longer dose can poison sooner, so a rise can be missed. The amounts are given up to 400 °C, and not for the further runs. All four functionals put every checked deposition from a halide, a carbonyl or RuO4 too far uphill, by about half of its enthalpy's mean size, so a lack of growth, or etching, may be false even where they agree.", "doubt": "As the precursor lands, a ligand already lets go of much of its hold on the metal, so its binding includes that, and its first barriers aren't those of the whole molecule. Whether a search finds such a form is partly chance, and can make similar precursors' binding differ by over 2 eV. The precursor's carbon has no sink in the model's main runs, so any that stays shuts the face, and limits the growth by assumption. A lack of deposition by the precursor alone, or a window's upper end, is therefore no sign that it's stable. In the other limit, if its carbon can also become graphite with no barrier, which may be too easy, the precursor alone first goes on depositing at 475 °C in rev-vdW-DF2. Only bare C atoms and chains become graphite, so any other fragments can jam the face, and delay that by over 100 K. At 175 °C in rev-vdW-DF2; 325 °C in r²SCAN+rVV10; 175 °C in optB88-vdW the cycles don't settle, but swing, and their mean is given. Such swings need the model's uniform layer, and may not be real. Up to 400 °C the film is etched as NiCl2 in only some functionals (325 to 400 °C in RPBE), so that may be their error. At 325 °C that gas's vapour pressure is about 1e-2 Pa in rev-vdW-DF2, 1e-7 Pa in r²SCAN+rVV10, 1e-3 Pa in optB88-vdW and 1e8 Pa in RPBE. In rev-vdW-DF2 at 200 to 400 °C a dose converts or removes nearly all of the main solid in the one layer within reach, so with a deeper reach it might go on.", "rev-vdW-DF2": {"outcomes": {"50 to 75 °C": "no growth of Ni2Si, with solid SiO2 favoured", "100 to 125 °C": "self-limited growth, with solid SiO2 favoured", "150 to 175 °C": "self-limited growth", "200 to 650 °C": "self-limited growth; a dose converts or removes nearly all of the main solid within reach, so the amounts may depend on that assumed depth"}, "°C": [100, 150, 200, 250, 300, 350, 400], "Ni in a cycle": [2.1, 3.4, 3.0, 5.5, 7.8, 9.3, 7.5], "Si in a cycle": [1.1, 1.7, 1.5, 2.8, 3.9, 4.7, 3.8], "Ni from the precursor alone, with no sink for its carbon": [0.015, 0.015, 0, 0, 0, 0, 0], "Ni from the precursor alone, if its residues can form solids, and its carbon graphite, with no barrier": [0.015, 0.015, 0, 0, 0, 0, 0.02], "still_changing_in_the_last_cycle": "75 °C", "earlier_cycles_that_did_grow_where_the_last_doesn't,_if_ten_or_more": {"75 °C": 61}, "where_the_layer_swings_from_cycle_to_cycle_so_that_the_last_ones'_mean_is_given": "175 °C", "C left in broken ligands by its first dose": [0.98, 4.1, 9.4, 19, 20, 22, 21], "at_75_°C_where_the_cycles_give_no_growth": {"left_on_each_nm2": {"NiCl2*": 3.6, "Ni(NO)*": 3.0, "Ni*": 1.4, "NiCp(NO)*": 1.2}, "most_limiting_step": "Cl* + H* → HCl*, in the dose and purge of H2. Its barrier on the bare face is 1.12 eV. Made ten times faster both ways, it raises the growth a few cycles later from 0.097 to 0.32, the most of 14 tried that pile up no residue. Over the last 20 of 200 more cycles the mean growth is 0.3 with that haste, and 0.11 without."}}, "r²SCAN+rVV10": {"outcomes": {"50 °C": "self-limited growth, off the film's composition, with solid Si3N4 favoured", "75 °C": "self-limited growth, off the film's composition, with solid SiO2 favoured", "100 to 150 °C": "self-limited growth, with solid SiO2 favoured", "175 to 200 °C": "self-limited growth", "225 to 425 °C": "self-limited growth; a dose converts or removes nearly all of the main solid within reach, so the amounts may depend on that assumed depth", "450 to 650 °C": "self-limited growth"}, "°C": [100, 150, 200, 250, 300, 350, 400], "Ni in a cycle": [0.48, 3.4, 4.7, 5.2, 5.1, 8.5, 7.6], "Si in a cycle": [0.22, 1.7, 2.3, 2.6, 2.5, 4.5, 3.8], "Ni from the precursor alone, with no sink for its carbon": [0.0093, 0.027, 0, 0, 0, 0, 0], "Ni from the precursor alone, if its residues can form solids, and its carbon graphite, with no barrier": [0.0093, 0.027, 0, 0, 0, 0, 0.0099], "where_the_layer_swings_from_cycle_to_cycle_so_that_the_last_ones'_mean_is_given": "225 to 400 °C", "C left in broken ligands by its first dose": [0.25, 1.7, 10, 19, 20, 20, 20]}, "optB88-vdW": {"outcomes": {"50 °C": "no growth of Ni2Si, with solid Si3N4 favoured", "75 °C": "self-limited growth, off the film's composition, with solid SiO2 favoured", "100 to 150 °C": "self-limited growth, with solid SiO2 favoured", "175 °C": "self-limited growth", "200 to 625 °C": "self-limited growth; a dose converts or removes nearly all of the main solid within reach, so the amounts may depend on that assumed depth", "650 °C": "self-limited growth"}, "°C": [100, 150, 200, 250, 300, 350, 400], "Ni in a cycle": [1.4, 3.1, 2.9, 6.8, 9.7, 8.6, 6.7], "Si in a cycle": [0.71, 1.5, 1.4, 3.4, 4.8, 4.3, 3.3], "Ni from the precursor alone, with no sink for its carbon": [0, 0.025, 0, 0, 0, 0, 0], "Ni from the precursor alone, if its residues can form solids, and its carbon graphite, with no barrier": [0, 0.025, 0, 0, 0, 0, 0.017], "still_changing_in_the_last_cycle": "50 °C", "earlier_cycles_that_did_grow_where_the_last_doesn't,_if_ten_or_more": {"50 °C": 18}, "where_the_layer_swings_from_cycle_to_cycle_so_that_the_last_ones'_mean_is_given": "175 °C", "C left in broken ligands by its first dose": [1.8, 4.6, 6.3, 18, 22, 21, 21], "at_50_°C_where_the_cycles_give_no_growth": {"left_on_each_nm2": {"Ni(NO)*": 4.3, "NiCl2*": 3.7, "Ni*": 2.2, "NiCp(NO)*": 0.58}}}, "RPBE": {"outcomes": {"50 to 100 °C": "no growth of Ni2Si, with solid Si3N4 favoured", "125 to 200 °C": "self-limited growth, with solid SiO2 favoured", "225 to 250 °C": "self-limited growth; a dose converts or removes nearly all of the main solid within reach, so the amounts may depend on that assumed depth", "275 to 300 °C": "self-limited growth", "325 to 650 °C": "etching; a dose converts or removes nearly all of the main solid within reach, so the amounts may depend on that assumed depth"}, "°C": [100, 150, 200, 250, 300, 350, 400], "Ni in a cycle": [0.091, 0.59, 1.5, 2.6, 1.7, -10, -10], "Si in a cycle": [0.046, 0.3, 0.69, 1.0, 0.61, -5.0, -5.0], "Ni from the precursor alone, with no sink for its carbon": [0, 0, 0, 0, 0, 0, 0], "Ni from the precursor alone, if its residues can form solids, and its carbon graphite, with no barrier": [0, 0, 0, 0, 0, 0.0056, 0], "C left in broken ligands by its first dose": [1.3, 5.0, 7.8, 10, 11, 11, 11], "at_100_°C_where_the_cycles_give_no_growth": {"left_on_each_nm2": {"NO*": 3.6, "SiCl*": 1.6, "Si*": 0.86, "Cl*": 0.17}, "most_limiting_step": "NO* → NO(g), in the dose and purge of NiCp(NO). Its barrier on the bare face is 1.77 eV. Made ten times faster both ways, it raises the growth a few cycles later from 0.091 to 0.37, the most of 15 tried that pile up no residue. Over the last 20 of 200 more cycles the mean growth is 0.24 with that haste, and 0.092 without."}}, "rev-vdW-DF2, if every adsorbate crowds every other": {"50 to 100 °C": "no growth of Ni2Si", "125 to 275 °C": "self-limited growth", "300 to 325 °C": "self-limited growth; a dose converts or removes nearly all of the main solid within reach, so the amounts may depend on that assumed depth", "350 to 525 °C": "self-limited growth", "550 to 575 °C": "self-limited growth; the precursor by itself deposits more if its residues can form Ni3C (which is unstable to its elements at 300 °C, and so stands for an impure film)", "600 to 625 °C": "self-limited growth; a dose converts or removes nearly all of the main solid within reach, so the amounts may depend on that assumed depth; the precursor by itself deposits more if its residues can form Ni3C (which is unstable to its elements at 300 °C, and so stands for an impure film)", "650 °C": "growth; a dose converts or removes nearly all of the main solid within reach, so the amounts may depend on that assumed depth; the deposit rises steeply with a longer dose of NiCp(NO), to several layers; the precursor by itself deposits more if its residues can form Ni3C (which is unstable to its elements at 300 °C, and so stands for an impure film)"}, "rev-vdW-DF2, if a metal atom can join or leave the film with one halogen, as at a kink": {"50 to 75 °C": "no growth of Ni2Si, with solid SiO2 favoured", "100 to 125 °C": "self-limited growth, with solid SiO2 favoured", "150 to 175 °C": "self-limited growth", "200 to 650 °C": "self-limited growth; a dose converts or removes nearly all of the main solid within reach, so the amounts may depend on that assumed depth"}}, "one_simulated_cycle": {"about": "Cycle 100 of rev-vdW-DF2's simulation at 275 °C, on each nm². Only the largest amounts are given.", "doses": [{"dose": "NiCp(NO)", "gases_given_off_less_taken_up": {"NiCp(NO)(g)": -6.0, "NO(g)": 6.0, "CpH(g)": 2.7, "H2(g)": 0.18}, "left_after_its_purge": {"cyclo[CCCHCHCH]*": 3.5, "cyclo[CH(Si)CHCHCHCH]*": 2.2, "Ni*": 1.6}, "change_in_solids": {"Ni2Si(s)": -4.9, "Ni3Si(s)": 3.8, "Ni31Si12(s)": 0.084, "Ni(s)": 0.067, "Ni3Si2(s)": -0.021}}, {"dose": "SiHCl3", "gases_given_off_less_taken_up": {"SiHCl3(g)": -160, "SiCl2(g)": 80, "SiCl4(g)": 78, "H2(g)": 76, "HCl(g)": 7.9, "CpH(g)": 0.83, "SiH2Cl2(g)": 0.015}, "left_after_its_purge": {"cyclo[CCCHCHCH]*": 3.2, "Cl*": 1.1, "cyclo[CH(SiCl2)CHCHCHCH]*": 1.0, "SiCl*": 0.6, "cyclo[CH(Si)CHCHCHCH]*": 0.46, "cyclo[CH(SiCl)CHCHCHCH]*": 0.11}, "change_in_solids": {"Ni2Si(s)": 7.8, "Ni3Si(s)": -3.8, "Ni31Si12(s)": -0.084, "Ni(s)": -0.067, "Ni3Si2(s)": 0.045}}, {"dose": "H2", "gases_given_off_less_taken_up": {"H2(g)": -4.5, "HCl(g)": 3.3, "CpH(g)": 2.4, "SiHCl3(g)": 0.32, "cyclo[CH2CH2CH2CHCH](g)": 0.11}, "left_after_its_purge": {"cyclo[CCCHCHCH]*": 1.9, "Si*": 1.7, "cyclo[CH(Si)CHCHCHCH]*": 0.42}, "change_in_solids": {}}]}, "simulated_window_up_to_400_°C": {"rev-vdW-DF2": "150 to 400 °C", "r²SCAN+rVV10": "175 to 400 °C", "optB88-vdW": "175 to 400 °C", "RPBE": "225 to 300 °C", "agreement": "All have one, and share 225 to 300 °C.", "rev-vdW-DF2, if every adsorbate crowds every other": "125 to 400 °C", "rev-vdW-DF2, if a metal atom can join or leave the film with one halogen, as at a kink": "150 to 400 °C", "what the precursor's own deposition leaves of each window if its carbon can also become graphite with no barrier": {"rev-vdW-DF2": "150 to 400 °C", "r²SCAN+rVV10": "175 to 400 °C", "optB88-vdW": "175 to 400 °C", "RPBE": "225 to 300 °C"}, "caveat": "Within rev-vdW-DF2's window, a long dose of the precursor by itself favours solid C. It might go on decomposing on that solid, which the model can't show, so a real window may end far lower.", "solids_within_a_cycle": "At 275 °C rev-vdW-DF2 favours solid C after NiCp(NO), by 0.43 eV an atom; and C after SiHCl3, by 0.47 eV an atom. The model keeps such atoms on top, for another dose to remove, so a real film may be less pure, or that solid.", "self-limited growth, without the window's other conditions": {"rev-vdW-DF2": "100 to 400 °C", "r²SCAN+rVV10": "50 to 400 °C", "optB88-vdW": "75 to 400 °C", "RPBE": "125 to 300 °C"}}}